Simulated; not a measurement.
{"formula": "Cu2Au5Al", "space_group": "Pbam", "property": "optical response and colour of a metal", "method": {"name": "r²SCAN", "program": "dft", "known_error": "In our tests on 21 metals, its reflectance near 633 nm missed the measured one by 4 percentage points in the median, but by 19 to 28 in copper, TiN and AuAl₂, and in an earlier test by 38 in VN."}, "notes": ["The spectrum is that of independent particles, without local fields or spin–orbit coupling. The free electrons' damping isn't calculated, but taken as 0.1 eV. The transitions between bands are smeared by 0.1 eV, and their lifetimes, which would smooth peaks and dips, are left out.", "A reflectance is a flat surface's at normal incidence, and the colour is that of its mirror reflection in daylight. They and ε are means over polarisations. The film is free-standing and has that mean ε, and the sunlight is AM1.5G. The sphere is far smaller than the wavelength, and a value for a range is a mean over photon energy.", "r²SCAN puts the filled d bands of Cu and Au too high, so any transitions from them begin too low, in a true metal by some tenths of an eV.", "The lowest plasmon is taken as the first energy at which ε₁ rises through zero with an ε₂ under 2, or under 5 if that zero is sharp."], "values": {"unscreened_plasma_energy_of_free_electrons_eV": 7.01, "least_unscreened_plasma_energy_over_polarisations_eV": 6.86, "polarisation_of_plasmon_and_onset": "none, as they are those of the mean ε", "lowest_plasmon_eV": null, "interband_onset_eV": null, "reflectance_percent": {"450 nm": 53, "550 nm": 61, "633 nm": 77, "650 nm": 80}, "permittivity_at_633_nm": {"ε1": -12, "ε2": 6.8}, "interband_ε2": {"0.5 eV": 139, "0.75 eV": 45, "1 eV": 21, "1.25 eV": 13, "1.5 eV": 8.2, "2 eV": 6.4, "3 eV": 8.5, "5 eV": 5.0}, "plasmonic_quality_−ε1/ε2_at_633_nm": 1.7, "colour_CIELAB": {"L*": 83, "a*": 6, "b*": 8, "C*": 10}, "sunlight_absorbed_by_an_opaque_piece_percent": 22, "daylight_through_a_10_nm_film_percent": 40, "width_of_hyperbolic_range_eV": 0.0, "absorption_of_a_small_sphere_in_water_um2_per_um3": {"400 to 700 nm": 25, "700 to 1350 nm": 1.7}, "mean_interband_ε2_from_800_to_2500_nm": 35}, "structure": {"cell": {"a": 5.548, "b": 10.971, "c": 4.113}, "sites": [["Cu", "4g", 0.1981, 0.1325, 0], ["Au", "2b", 0, 0, 0.5], ["Au", "4g", 0.2054, 0.3897, 0], ["Au", "4h", 0.0603, 0.7356, 0.5], ["Al", "2d", 0, 0.5, 0.5]], "relaxed_in": "r²SCAN", "starting_structure": "a calculated one from the Alexandria database"}, "ground_state": {"method": "r²SCAN", "program": "dft", "energy_above_hull_meV_per_atom": 11, "magnetic_order": "none"}, "notes_on_the_results": {"notes": ["The free electrons' plasma energy is 7.01 eV (6.9 along a, 6.9 along b and 7.3 along c). The mean ε₁ first rises through zero at 6.04 eV, but with an ε₂ of 4.5 that is too damped to count as a plasmon. With such a loss a zero counts only if its width is under a fifth of its energy, and this one's width is more than that energy. The mean ε has no plasmon up to 22 eV.", "Up to 8 eV, the mean ε₂ of the transitions between bands has a local peak of 9.1 at 2.8 eV. It is already over 1 at 0.3 eV, the lowest energy that is looked at, so no onset is given.", "At 633 nm, depending on the polarisation, it reflects 75% along a, 76% along b and 80% along c, a contrast of 5 points.", "The absorption of a small sphere of it in water has no strong, clear peak between 0.5 and 5 eV, but rises to 80 μm² per μm³ by 5 eV. The sphere's plasmon needs ε₁ near −3.5 and a small ε₂.", "From 6.60 eV to 7.30 eV, ε₁ is negative for one polarisation and positive for another, and that is the widest of several such stretches. But to count as hyperbolic it has to be larger in size than ε₂ in both, and no such range is 0.05 eV wide. Within that stretch it comes nearest at 7.08 eV, where ε is 0.05 + 4.0i along a, −0.08 + 4.0i along b and 0.11 + 3.9i along c."]}, "run_times": {"this_property": ["r²SCAN single point with independent-particle optics (16 atoms, 240 k-points, 120-point k-mesh for the optics, 215 bands, k·p interpolation between the k-points): 3.3 min on 4 vCPUs (Intel Xeon)."]}}